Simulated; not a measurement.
{"formula": "TiNb3O6", "space_group": "R-3", "property": "core-level binding energy in X-ray photoemission", "of": {"line": "Nb 3d5/2"}, "method": {"name": "r²SCAN+U (U = 1.4 eV on Ti) without the valence electrons' spin–orbit coupling, with a core electron taken out of one atom in a supercell of 80 atoms, and the valence electrons relaxed (ΔSCF)", "program": "dft", "known_error": "We have set no line with a U against a measurement. Without one, r²SCAN's own energies in crystals with a gap were usually too high, by up to 1.3 eV for a 1s line and 3.8 for others."}, "notes": ["The hole leaves the supercell charged. The DFT code adds 0.22 eV for its periodic images, with the electrons' permittivity of 8.6 to 9.7 that it gives in r²SCAN.", "Counted from the valence band's top, an energy tells as much of that top as of the atom's charge, and a spectrum that is counted from the Fermi level would lie higher.", "The energies are the calculation's own, with no measured line to set their scale. In the supercell, the DFT code's search for a lower state of the electrons was off. Satellites, vibrations and surfaces are left out.", "The remaining notes are on the crystal's structure and ground state.", "In our tests on oxides, the gap in r²SCAN with a U missed measured ones by 0.5 eV on average, and was about as often too wide as too narrow."], "values": {"binding_energy_from_the_valence_band_top_eV": 204.22, "counted_from": "the valence band's top"}, "structure": {"cell": {"a": 7.934, "c": 14.419}, "sites": [["Ti", "6c", 0, 0, 0.2265], ["Nb", "18f", 0.0213, 0.2168, 0.4223], ["O", "18f", 0.027, 0.2062, 0.6733], ["O", "18f", 0.0771, 0.2376, 0.1665]], "relaxed_in": "r²SCAN+U (U = 1.4 eV on Ti)", "starting_structure": "a calculated one from the Materials Project"}, "ground_state": {"method": "r²SCAN+U", "program": "dft", "energy_above_hull_meV_per_atom": 0, "magnetic_order": "none"}, "notes_on_the_results": {"notes": ["The same calculation in plain r²SCAN gives 204.21 eV."]}, "run_times": {"this_property": ["r²SCAN+U single point (20 atoms, 32 k-points): 8 s on 4 vCPUs (AMD EPYC).", "r²SCAN DFPT permittivity and Born charges with their ground state (20 atoms, 162 k-points, 162-point k-mesh for the density and further k-points of its own for the field's response): 22 s on 16 vCPUs (AMD EPYC).", "pydefect, image-charge correction: 2 s on 4 vCPUs (AMD EPYC).", "r²SCAN+U ΔSCF core-level binding energy from a ground state and a spin-polarised core-hole run (80 atoms, 2×2×2 k-mesh): 2.0 min on 16 vCPUs (AMD EPYC).", "r²SCAN single point (20 atoms, 32 k-points): 8 s on 4 vCPUs (AMD EPYC).", "r²SCAN ΔSCF core-level binding energy from a ground state and a spin-polarised core-hole run (80 atoms, 2×2×2 k-mesh): 2.0 min on 16 vCPUs (AMD EPYC).", "Together these used 72 vCPU-minutes."]}}